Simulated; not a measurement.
{"title": "Infrared bands before and after a step. First ligand exchange, on α-quartz SiO₂(10-10) with 7.6 vicinal silanols per nm²: HfCl₄ binds at O–H and loses Cl as HCl", "sort": "first ligand exchange", "process": "Steps of this sort occur in a precursor's half-cycle of atomic layer deposition. These molecules and this surface are one of many combinations that were calculated for comparison, and need not be a working process.", "equation": "O–H* + HfCl₄ → O–HfCl₃* + HCl", "notation": "A star marks what is bound to the surface.", "surface": "α-quartz SiO₂(10-10) with 7.6 vicinal silanols per nm²", "molecules": ["HfCl₄, hafnium tetrachloride", "HCl, hydrogen chloride"], "series": [{"series": "on several surfaces: HfCl₄ binds at X–H and loses Cl as HCl", "what_changes": "the surface", "here": "α-quartz SiO₂(10-10) with 7.6 vicinal silanols per nm²"}, {"series": "on α-quartz SiO₂(10-10) with 7.6 vicinal silanols per nm²: MCl₄ binds at O–H and loses Cl as HCl", "what_changes": "the central atom M", "here": "Hf"}, {"series": "on α-quartz SiO₂(10-10) with 7.6 vicinal silanols per nm²: HfL₄ binds at O–H and loses L as HL", "what_changes": "the ligand L", "here": "Cl"}], "method": {"structures": "The slab was cut from the bulk crystal, with six planes of Si. Its lowest layers are held at the bulk's places, and their cut bonds are capped with OH. Its top was annealed with the learned potential PET-MAD-S 1.6, and r²SCAN+rVV10 then chose among several forms. The cell has r²SCAN+rVV10's own lattice constants. A learned potential (or in a few steps a rule) proposed the step's product, and r²SCAN+rVV10 in our DFT code relaxed it and the surface before the step. Lower forms may exist. The periodic cell is 11.12 by 11.80 Å at 85°, with about 10 Å of vacuum along z. For this record each method relaxed all but the 50 held atoms again, in that same cell, by our quasi-Newton optimiser on VASP's forces, to 0.015 eV/Å unless a doubt says otherwise.", "dft": "Plane-wave PAW DFT in VASP 6.6.1, with a cutoff of 520 eV, the Γ point alone, Gaussian smearing of 0.01 eV, a dipole correction, and no spin unless a note says so. A value is r²SCAN+rVV10's unless it names another method.", "vibrations": "Each method's force constants are from central differences of its forces, at ±0.03 Å, or ±0.015 Å for an H on C, N, O, F or another H. Only the atoms whose positions are listed move: the added and the reacting groups, some other groups whose bond to H the step stretches, shortens or turns, and some of the atoms that hold them. The others are held in place, and atoms that a translation of the slab relates share their constants.", "bands": "A band gathers nearby modes with one assignment, and gives their summed intensity and their mean wavenumber, weighted by the intensities of r²SCAN+rVV10's modes. Another method's modes, and those with every moving H replaced by D, are matched by overlap, and left out where that is poor. Modes under 300 cm⁻¹ aren't given, nor the slab's own, nor most that are dark because like groups move out of phase. A band's coupling is the kinetic energy that the held neighbours would have as free masses, as a share of its own. It's stated from 4%, where the band is less sure, and the band is left out from 8%, or from 30% for a ligand's own motion. Some that are given still lie among the slab's own phonons, and would mix with them.", "assignments": "Our code makes the assignments, by each bond's share of the potential energy and the bends' kinetic energies. Shares are rough for bends, and for bonds in a ring or a bridge, so a name with a share under half is unsure too. “On” lists a group's bonded neighbours, and a dash says nothing of a bond's order. Symmetric and antisymmetric compare a bridge's bonds to like atoms, and otherwise the like bonds of the atom that is named first. A skeletal bend changes the directions of the named atom's bonds to heavy atoms. Its share is scaled down above 1100 cm⁻¹, where such motion is mostly recoil. A group is called hydrogen-bonded if its H points towards a C, N, O or F within 2.2 Å, and weakly so within 2.6 Å. Those limits are 2.3 and 2.9 Å for a heavier chalcogen or halogen, and 1.8 and 2.05 Å for a hydride. A force constant is the Cartesian one between the bond's two atoms, along the bond, and not a valence one.", "intensities": "An intensity is the usual double-harmonic one, per mole of cells, for only the named directions of the field. The normal one is from the slope of the whole cell's dipole, so it includes the slab's screening, and is that for a field in the vacuum. That slope is found from the forces in fields of ±0.1 V/Å in PBEsol, and otherwise from the displacements. The in-plane one sums both directions, from PBEsol's Born charges by perturbation theory, with no dipole correction. These are rough on so few k-points, and what their sum misses zero by is taken off the slab's own heavy atoms. ", "anharmonicity": "“With anharmonicity” is an estimate for stretches of H, which takes each bond as a Morse oscillator whose exponent is from DFT's forces at ±0.06 Å, with one exponent for all of a carbon's H. It's rough for hydrogen-bonded groups."}, "known_errors": ["Against 27 measured bands of groups on oxides and nitrides, mostly as powders or films, r²SCAN+rVV10's wavenumbers (with anharmonicity for stretches of H, and otherwise harmonic) are a median 1.5% off, or 27 cm⁻¹, with 11 too high. 25 are within 6%, and the worst is 9% off. Of 24 differences of 20 cm⁻¹ or more between like bands, 19 have the right sign, and their median error is 60%. 2 more measured bands couldn't be matched with a calculated one. 1 hadn't finished, and couldn't turn the verdict. That missed our marks, which were a median of 2.5%, nine in ten within 6%, four signs in five, and differences to 50%.", "Intensities weren't checked on surfaces. In 21 measured bands of 8 small gases, r²SCAN+rVV10's are a median 18% off, and lie between 0.7 and 1.6 times the measured ones, which are themselves unsure by 10 to 20%.", "On 10 structures, letting one more shell of atoms move moved the bands above 1200 cm⁻¹ by a median of under 0.1% (at most 0.9%), and moved or split the lower ones by a median 0.7% (at most 7.4%). The former's intensities of over 10 km/mol changed by a median of under 1% (at most 87%).", "On 10 structures, a cutoff of 800 eV with finer grids (or on a metal a finer k-mesh and semicore shells) moved the bands above 1200 cm⁻¹ by a median 0.4% (at most 0.9%), and moved or split the lower ones by a median 0.2% (at most 2.1%). The former's intensities of over 10 km/mol changed by a median 3% (at most 25%).", "Wavenumbers are unscaled, and are for this one structure at rest, with its periodic images moving in phase. Overtones, Fermi resonances, line widths, temperature, other conformers and sites, and coupling to groups that are held are all left out."], "before_the_step": {"moving_atoms": "Si₆H₆O₆", "modes_given": "18 of 54", "bands": [{"assignment": "O–H stretch of weakly hydrogen-bonded OH on Si", "at": "O101 O102 O104", "modes": 3, "harmonic_per_cm": {"r²SCAN+rVV10": 3633, "rev-vdW-DF2": 3468, "PBEsol": 3410}, "with_anharmonicity_per_cm": 3424, "harmonic_with_D_per_cm": 2648, "bond_Å": {"r²SCAN+rVV10": 0.971, "rev-vdW-DF2": 0.984, "PBEsol": 0.989}, "force_constant_eV_per_Å2": 45.7, "hydrogen_bond": "2.21 Å from H to O"}, {"assignment": "O–H stretch of hydrogen-bonded OH on Si", "at": "O112 O114 O115", "modes": 3, "harmonic_per_cm": {"r²SCAN+rVV10": 3406, "rev-vdW-DF2": 3244, "PBEsol": 3125}, "range_per_cm": [3406, 3420], "with_anharmonicity_per_cm": 3157, "harmonic_with_D_per_cm": 2484, "normal_intensity_km_per_mol": {"r²SCAN+rVV10": 1.6, "rev-vdW-DF2": 2.0, "PBEsol": 2.4}, "bond_Å": {"r²SCAN+rVV10": 0.981, "rev-vdW-DF2": 0.994, "PBEsol": 1.002}, "force_constant_eV_per_Å2": 40.5, "hydrogen_bond": "1.74 Å from H to O"}, {"assignment": "bend of OH on Si", "at": "O101 O102 O104 O112 O114 O115", "modes": 6, "harmonic_per_cm": {"r²SCAN+rVV10": 1026, "rev-vdW-DF2": 1023, "PBEsol": 1047}, "range_per_cm": [992, 1051], "by_field_per_cm": {"normal": 1034, "in_plane": 1024}, "harmonic_with_D_per_cm": 786}, {"assignment": "Si–O stretch of OH on Si", "at": "O112 O114 O115", "modes": 3, "harmonic_per_cm": {"r²SCAN+rVV10": 977, "rev-vdW-DF2": 943, "PBEsol": 956}, "range_per_cm": [956, 977], "harmonic_with_D_per_cm": 974, "bond_Å": {"r²SCAN+rVV10": 1.616, "rev-vdW-DF2": 1.63, "PBEsol": 1.626}, "force_constant_eV_per_Å2": 28.2}, {"assignment": "Si–O stretch of OH on Si", "at": "O101 O102 O104", "modes": 3, "harmonic_per_cm": {"r²SCAN+rVV10": 906, "rev-vdW-DF2": 878, "PBEsol": 894}, "range_per_cm": [901, 912], "harmonic_with_D_per_cm": 901, "bond_Å": {"r²SCAN+rVV10": 1.634, "rev-vdW-DF2": 1.648, "PBEsol": 1.645}, "force_constant_eV_per_Å2": 25.0}], "strongest_left_out_for_their_coupling": ["torsion of OH on Si"], "positions_Å": "Si66 2.69 2.55 12.27; Si67 5.29 7.26 12.27; Si69 -1.57 4.90 12.27; Si72 5.72 2.96 12.42; Si74 -1.14 0.61 12.42; Si75 1.47 5.32 12.42; O101 2.13 1.60 13.48; O102 4.73 6.31 13.48; O104 -2.13 3.95 13.48; H106 1.20 1.66 13.74; H107 3.79 6.37 13.74; H109 -3.06 4.01 13.74; O112 5.85 3.86 13.76; O114 -1.00 1.50 13.76; O115 1.59 6.21 13.76; H117 5.42 4.74 13.77; H119 -1.44 2.38 13.77; H120 1.16 7.09 13.77"}, "after_the_step": {"moving_atoms": "HfSi₆H₅O₆Cl₃", "modes_given": "16 of 63", "bands": [{"assignment": "O–H stretch of OH on Si", "at": "O104", "modes": 1, "harmonic_per_cm": {"r²SCAN+rVV10": 3792, "rev-vdW-DF2": 3661, "PBEsol": 3695}, "with_anharmonicity_per_cm": 3607, "harmonic_with_D_per_cm": 2761, "bond_Å": {"r²SCAN+rVV10": 0.964, "rev-vdW-DF2": 0.974, "PBEsol": 0.974}, "force_constant_eV_per_Å2": 49.2}, {"assignment": "O–H stretch of hydrogen-bonded OH on Hf and Si", "at": "O112", "modes": 1, "harmonic_per_cm": {"r²SCAN+rVV10": 3593, "rev-vdW-DF2": 3456, "PBEsol": 3317}, "with_anharmonicity_per_cm": 3383, "harmonic_with_D_per_cm": 2617, "bond_Å": {"r²SCAN+rVV10": 0.972, "rev-vdW-DF2": 0.984, "PBEsol": 0.993}, "force_constant_eV_per_Å2": 44.0, "hydrogen_bond": "2.25 Å from H to Cl"}, {"assignment": "O–H stretch of hydrogen-bonded OH on Si", "at": "O114", "modes": 1, "harmonic_per_cm": {"r²SCAN+rVV10": 3553, "rev-vdW-DF2": 3411, "PBEsol": 3325}, "with_anharmonicity_per_cm": 3322, "harmonic_with_D_per_cm": 2590, "normal_intensity_km_per_mol": {"r²SCAN+rVV10": 0.6, "rev-vdW-DF2": 0.6, "PBEsol": 16}, "bond_Å": {"r²SCAN+rVV10": 0.973, "rev-vdW-DF2": 0.985, "PBEsol": 0.991}, "force_constant_eV_per_Å2": 43.6, "hydrogen_bond": "1.79 Å from H to O"}, {"assignment": "O–H stretch of hydrogen-bonded OH on Si", "at": "O101", "modes": 1, "harmonic_per_cm": {"r²SCAN+rVV10": 3477, "rev-vdW-DF2": 3327, "PBEsol": 3148}, "with_anharmonicity_per_cm": 3244, "harmonic_with_D_per_cm": 2533, "bond_Å": {"r²SCAN+rVV10": 0.979, "rev-vdW-DF2": 0.991, "PBEsol": 1.003}, "force_constant_eV_per_Å2": 41.5, "hydrogen_bond": "2.19 Å from H to Cl"}, {"assignment": "O–H stretch of hydrogen-bonded OH on Hf and Si", "at": "O115", "modes": 1, "harmonic_per_cm": {"r²SCAN+rVV10": 3365, "rev-vdW-DF2": 3193, "PBEsol": 3049}, "with_anharmonicity_per_cm": 3120, "harmonic_with_D_per_cm": 2453, "bond_Å": {"r²SCAN+rVV10": 0.985, "rev-vdW-DF2": 1.0, "PBEsol": 1.009}, "force_constant_eV_per_Å2": 39.1, "hydrogen_bond": "1.82 Å from H to O"}, {"assignment": "bend of OH on Hf and Si", "at": "O115", "share_percent": 58, "mixed_with": "Si–O stretch of O on Hf and Si (19%)", "modes": 1, "harmonic_per_cm": {"r²SCAN+rVV10": 1091, "rev-vdW-DF2": 1077, "PBEsol": 1092}}, {"assignment": "bend of OH on Si", "at": "O114", "share_percent": 69, "mixed_with": "Si–O stretch of OH on Si (16%)", "modes": 1, "harmonic_per_cm": {"r²SCAN+rVV10": 1072, "rev-vdW-DF2": 1060, "PBEsol": 1085}, "harmonic_with_D_per_cm": 793}, {"assignment": "Si–O stretch of O on Hf and Si", "at": "O102", "share_percent": 36, "mixed_with": "bend of OH on Hf and Si (32%)", "modes": 1, "harmonic_per_cm": {"r²SCAN+rVV10": 1058, "rev-vdW-DF2": 1034, "PBEsol": 1043}, "bond_Å": {"r²SCAN+rVV10": 1.599, "rev-vdW-DF2": 1.61, "PBEsol": 1.606}, "force_constant_eV_per_Å2": 26.6}, {"assignment": "bend of OH on Si", "at": "O101", "modes": 1, "harmonic_per_cm": {"r²SCAN+rVV10": 1033, "rev-vdW-DF2": 1021, "PBEsol": 1055}}, {"assignment": "bend of OH on Hf and Si", "at": "O112", "share_percent": 72, "modes": 1, "harmonic_per_cm": {"r²SCAN+rVV10": 1004, "rev-vdW-DF2": 972, "PBEsol": 981}, "normal_intensity_km_per_mol": {"r²SCAN+rVV10": 0.6, "rev-vdW-DF2": 0.1, "PBEsol": 18}}, {"assignment": "Si–O stretch of OH on Si", "at": "O114", "share_percent": 63, "mixed_with": "motion of the slab's own bonds (17%)", "modes": 1, "harmonic_per_cm": {"r²SCAN+rVV10": 984, "rev-vdW-DF2": 955, "PBEsol": 968}, "harmonic_with_D_per_cm": 991, "bond_Å": {"r²SCAN+rVV10": 1.604, "rev-vdW-DF2": 1.616, "PBEsol": 1.609}, "force_constant_eV_per_Å2": 30.5}, {"assignment": "Si–O stretch of OH on Si", "at": "O101 O104", "share_percent": 54, "mixed_with": "motion of the slab's own bonds (20%); bend of OH on Si (17%)", "coupling_percent": 4, "modes": 2, "harmonic_per_cm": {"r²SCAN+rVV10": 932, "rev-vdW-DF2": 906, "PBEsol": 913}, "range_per_cm": [925, 939], "by_field_per_cm": {"normal": 939, "in_plane": 926}, "harmonic_with_D_per_cm": 894, "bond_Å": {"r²SCAN+rVV10": 1.63, "rev-vdW-DF2": 1.645, "PBEsol": 1.638}, "force_constant_eV_per_Å2": 25.7}, {"assignment": "Si–O stretch of OH on Hf and Si", "at": "O112 O115", "modes": 2, "harmonic_per_cm": {"r²SCAN+rVV10": 889, "rev-vdW-DF2": 861, "PBEsol": 874}, "range_per_cm": [885, 906], "harmonic_with_D_per_cm": 886, "bond_Å": {"r²SCAN+rVV10": 1.644, "rev-vdW-DF2": 1.655, "PBEsol": 1.649}, "force_constant_eV_per_Å2": 22.9}, {"assignment": "Si–O stretch of OH on Si", "at": "O104", "share_percent": 66, "mixed_with": "motion of the slab's own bonds (17%)", "modes": 1, "harmonic_per_cm": {"r²SCAN+rVV10": 873, "rev-vdW-DF2": 841, "PBEsol": 850}, "harmonic_with_D_per_cm": 884, "bond_Å": {"r²SCAN+rVV10": 1.641, "rev-vdW-DF2": 1.656, "PBEsol": 1.65}, "force_constant_eV_per_Å2": 24.4}], "strongest_left_out_for_their_coupling": ["torsion of OH on Si", "skeletal bend at Hf on three Cl and three O", "bend of OH on Hf and Si", "antisymmetric Hf–O stretch of OH on Hf and Si", "Hf–Cl stretch of Cl on Hf", "symmetric Hf–O stretch of OH on Hf and Si"], "positions_Å": "Si66 2.81 2.51 12.12; Si67 5.37 7.24 12.14; Si69 -1.44 4.93 12.21; Si72 5.73 2.90 12.34; Si74 -1.16 0.55 12.45; Si75 1.62 5.30 12.37; O101 2.36 1.60 13.39; O102 4.65 6.29 13.20; O104 -2.06 4.01 13.42; H106 2.32 2.08 14.23; H109 -2.15 4.45 14.27; O112 5.31 3.62 13.75; O114 -1.26 1.40 13.80; O115 1.81 6.04 13.82; H117 5.99 3.68 14.45; H119 -1.59 2.32 13.72; H120 1.48 6.96 13.90; Hf121 3.93 5.47 14.81; Cl122 5.95 5.24 16.07; Cl124 2.69 3.62 15.75; Cl125 3.32 7.35 16.05"}, "difference_spectrum": {"about": "r²SCAN+rVV10's harmonic spectrum of the moving groups alone, after the step less before, for a field along the normal, with Gaussian lines 20 cm⁻¹ wide at half height. These are its largest peaks above 1150 cm⁻¹ that come from the bands given, each as the km/mol of one line of the same height. A band that only shifts makes a loss beside a gain, though one of the two can be too low or too weak to be listed. Gases aren't included. Nor are any groups that were held, whose intensities can change by as much or more, as an adsorbate screens or turns them.", "peaks": [{"per_cm": 3792, "mostly": "O–H stretch of OH on Si"}, {"per_cm": 3633, "mostly": "O–H stretch of weakly hydrogen-bonded OH on Si"}, {"per_cm": 3593, "mostly": "O–H stretch of hydrogen-bonded OH on Hf and Si"}, {"per_cm": 3477, "mostly": "O–H stretch of hydrogen-bonded OH on Si"}, {"per_cm": 3406, "loss": 1.6, "mostly": "O–H stretch of hydrogen-bonded OH on Si"}, {"per_cm": 3365, "mostly": "O–H stretch of hydrogen-bonded OH on Hf and Si"}], "held_groups": "By PBEsol's forces in fields of ±0.1 V/Å, and with each bond as a local mode, the held bonds' stretches' summed normal intensity goes from 11 to 13 km/mol for 4 O–H."}, "run_times": ["r²SCAN+rVV10 relaxation in VASP, after a rough warm-up in PBEsol, 2 runs (120 to 123 atoms): 501 to 1,600 s each on 32 vCPUs (AMD EPYC).", "r²SCAN+rVV10 force constants and dipole derivatives by finite differences in VASP, after a rough warm-up in PBEsol, 10 runs (120 to 123 atoms): 780 to 6,437 s each on 32 vCPUs (AMD EPYC, Intel Xeon).", "rev-vdW-DF2 relaxation in VASP, after a rough warm-up in PBEsol, 2 runs (120 to 123 atoms): 1,365 to 1,826 s each on 16 vCPUs (AMD EPYC).", "rev-vdW-DF2 force constants and dipole derivatives by finite differences in VASP, after a rough warm-up in PBEsol, 7 runs (120 to 123 atoms): 783 to 7,610 s each on 16 vCPUs (AMD EPYC, Intel Xeon).", "PBEsol relaxation in VASP, after a rough warm-up in PBEsol, 2 runs (120 to 123 atoms): 607 to 1,370 s each on 16 vCPUs (AMD EPYC, Intel Xeon).", "PBEsol force constants and dipole derivatives by finite differences in VASP, after a rough warm-up in PBEsol, 7 runs (120 to 123 atoms): 500 to 3,550 s each on 16 vCPUs (AMD EPYC, Intel Xeon).", "PBEsol Born charges by perturbation theory in VASP, after a rough warm-up in PBEsol, 2 runs (120 to 123 atoms): 2,574 to 3,317 s each on 16 vCPUs (AMD EPYC).", "PBEsol forces in two fields along the normal in VASP, after a rough warm-up in PBEsol, 2 runs (120 to 123 atoms): 344 to 374 s each on 16 vCPUs (AMD EPYC)."]}